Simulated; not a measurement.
{"series": "On amorphous AlOF, one Al atom takes one I after another", "what_changes": "their number", "about": "These values are gathered from the members' own records, and the series may have further members that aren't given here. A pair of members is compared in the methods that have both. The methods disagree on it if two put it in opposite orders, each by more than any stated margin, and it's otherwise too close to tell if one is within that margin. Signs are counted likewise. A percentage is null where the mean size is within the margin. Agreement between methods doesn't show that they're right.", "quantities": [{"quantity": "the energy to take up the last ligand from its acid, in eV", "methods_and_checks": ["A model of a step in thermal atomic layer etching. Materials and reagents are varied systematically, so this pair needn't be a known or workable etch. Each value is the energy of its equation's right side less the left, so a large positive one is a very unfavourable step. What isn't in square brackets is a gas. Each gas is the one written molecule, though some would condense or form dimers, as those of Al and Ga do strongly. Plane-wave PAW DFT, with no zero-point terms. Learned potentials proposed the structures, r²SCAN+rVV10 converged them, and any other method is a single point on those. RPBE has no dispersion term, so can put a state that dispersion binds, as it does a large adsorbed molecule, far too high. This sort missed our check against the temperatures at which chlorosilanes and TiCl₄ begin to etch fluoride powders, which tests only an order. Over 17 cases, the energy of an atom's whole removal from one flat face in r²SCAN+rVV10 put 28 of 38 like pairs (74%) in the measured order, where the mark was 75% and chance gives 50%. Those cases rest on seven slabs, and no other ligand or sort of surface was tested. With two or more ligands on the atom, one search alone can miss a far lower form. "], "members": [{"member": "1", "note": "[surface] + HI → [Al with 1 I] + HF. It starts from a rebuilt surface, 0.21 eV below the prepared one in r²SCAN+rVV10, in which the Al atom has 4 F and 2 O as neighbours. An O and an F have also traded sites about 5 Å from that atom, which gives 0.05 eV of that gain. With 1 I, 1 of the surface's own O has changed site. That state's energy includes this, on which the methods can differ much. Its own record lists a doubt.", "r²SCAN+rVV10": 0.37, "HSE06-D3(BJ)": 0.11, "rev-vdW-DF2": 0.43, "RPBE": 0.61, "ωB97M-V": 0.34}, {"member": "2", "note": "[Al with 1 I] + HI → [Al with 2 I] + HF. It starts from a rebuilt surface, 0.21 eV below the prepared one in r²SCAN+rVV10, in which the Al atom has 4 F and 2 O as neighbours. An O and an F have also traded sites about 5 Å from that atom, which gives 0.05 eV of that gain. With 1 I, 1 of the surface's own O has changed site. That state's energy includes this, on which the methods can differ much. With 2 I, a ligand is mainly bonded to a neighbouring Al atom. By a learned potential, the surface with 2 I on its Al atom and 2 F fewer is metastable by about 0.4 eV. Its own record lists a doubt.", "r²SCAN+rVV10": 0.73, "HSE06-D3(BJ)": 0.4, "rev-vdW-DF2": 0.68, "RPBE": 0.97, "ωB97M-V": 0.56}, {"member": "3", "note": "No reliable value was found."}], "agreement": {"margin": 0.03, "all methods but RPBE": {"on_each_member's_sign": {"agree": 2, "disagree": 0}, "on_each_pair's_order": {"agree": 1, "disagree": 0}}, "all methods": {"on_each_member's_sign": {"agree": 2, "disagree": 0}, "on_each_pair's_order": {"agree": 1, "disagree": 0}}, "HSE06-D3(BJ) against r²SCAN+rVV10": {"on_each_member's_sign": {"agree": 2, "disagree": 0}, "on_each_pair's_order": {"agree": 1, "disagree": 0}, "mean_difference": -0.295, "mean_absolute_difference_as_percent_of_the_mean_size": 53.6, "mean_absolute_difference_in_changes_between_members_as_percent_of_their_mean_size": 19.4}, "rev-vdW-DF2 against r²SCAN+rVV10": {"on_each_member's_sign": {"agree": 2, "disagree": 0}, "on_each_pair's_order": {"agree": 1, "disagree": 0}, "mean_difference": 0.005, "mean_absolute_difference_as_percent_of_the_mean_size": 10.0, "mean_absolute_difference_in_changes_between_members_as_percent_of_their_mean_size": 30.6}, "ωB97M-V against r²SCAN+rVV10": {"on_each_member's_sign": {"agree": 2, "disagree": 0}, "on_each_pair's_order": {"agree": 1, "disagree": 0}, "mean_difference": -0.1, "mean_absolute_difference_as_percent_of_the_mean_size": 18.2, "mean_absolute_difference_in_changes_between_members_as_percent_of_their_mean_size": 38.9}, "RPBE against r²SCAN+rVV10": {"on_each_member's_sign": {"agree": 2, "disagree": 0}, "on_each_pair's_order": {"agree": 1, "disagree": 0}, "mean_difference": 0.24, "mean_absolute_difference_as_percent_of_the_mean_size": 43.6, "mean_absolute_difference_in_changes_between_members_as_percent_of_their_mean_size": 0.0}}}, {"quantity": "the energy for the atom to leave with its ligands, in eV", "methods_and_checks": ["A model of a step in thermal atomic layer etching. Materials and reagents are varied systematically, so this pair needn't be a known or workable etch. Each value is the energy of its equation's right side less the left, so a large positive one is a very unfavourable step. What isn't in square brackets is a gas. Each gas is the one written molecule, though some would condense or form dimers, as those of Al and Ga do strongly. Plane-wave PAW DFT, with no zero-point terms. Learned potentials proposed the structures, r²SCAN+rVV10 converged them, and any other method is a single point on those. RPBE has no dispersion term, so can put a state that dispersion binds, as it does a large adsorbed molecule, far too high. This sort missed our check against the temperatures at which chlorosilanes and TiCl₄ begin to etch fluoride powders, which tests only an order. Over 17 cases, the energy of an atom's whole removal from one flat face in r²SCAN+rVV10 put 28 of 38 like pairs (74%) in the measured order, where the mark was 75% and chance gives 50%. Those cases rest on seven slabs, and no other ligand or sort of surface was tested. With two or more ligands on the atom, one search alone can miss a far lower form. "], "members": [{"member": "1", "note": "[Al with 1 I] → [vacancy] + AlF₂I. It starts from a rebuilt surface, 0.21 eV below the prepared one in r²SCAN+rVV10, in which the Al atom has 4 F and 2 O as neighbours. An O and an F have also traded sites about 5 Å from that atom, which gives 0.05 eV of that gain. With 1 I, 1 of the surface's own O has changed site. That state's energy includes this, on which the methods can differ much. Around the vacancy, 1 of the surface's own O has changed site. That state's energy includes this, on which the methods can differ much. In r²SCAN+rVV10 the vacancy can heal by 0.8 eV. Its own record lists a doubt.", "r²SCAN+rVV10": 5.52, "HSE06-D3(BJ)": 5.35, "rev-vdW-DF2": 4.5, "RPBE": 2.45, "ωB97M-V": 5.39}, {"member": "2", "note": "[Al with 2 I] → [vacancy] + AlFI₂. It starts from a rebuilt surface, 0.21 eV below the prepared one in r²SCAN+rVV10, in which the Al atom has 4 F and 2 O as neighbours. An O and an F have also traded sites about 5 Å from that atom, which gives 0.05 eV of that gain. With 2 I, a ligand is mainly bonded to a neighbouring Al atom. Around the vacancy, 1 of the surface's own O has changed site. That state's energy includes this, on which the methods can differ much. By a learned potential, the surface with 2 I on its Al atom and 2 F fewer is metastable by about 0.4 eV. In r²SCAN+rVV10 the vacancy can heal by 0.8 eV. Its own record lists a doubt.", "r²SCAN+rVV10": 5.11, "HSE06-D3(BJ)": 5.13, "rev-vdW-DF2": 4.17, "RPBE": 1.76, "ωB97M-V": 5.16}, {"member": "3", "note": "No reliable value was found."}], "agreement": {"margin": 0.03, "all methods but RPBE": {"on_each_member's_sign": {"agree": 2, "disagree": 0}, "on_each_pair's_order": {"agree": 1, "disagree": 0}}, "all methods": {"on_each_member's_sign": {"agree": 2, "disagree": 0}, "on_each_pair's_order": {"agree": 1, "disagree": 0}}, "HSE06-D3(BJ) against r²SCAN+rVV10": {"on_each_member's_sign": {"agree": 2, "disagree": 0}, "on_each_pair's_order": {"agree": 1, "disagree": 0}, "mean_difference": -0.075, "mean_absolute_difference_as_percent_of_the_mean_size": 1.8, "mean_absolute_difference_in_changes_between_members_as_percent_of_their_mean_size": 46.3}, "rev-vdW-DF2 against r²SCAN+rVV10": {"on_each_member's_sign": {"agree": 2, "disagree": 0}, "on_each_pair's_order": {"agree": 1, "disagree": 0}, "mean_difference": -0.98, "mean_absolute_difference_as_percent_of_the_mean_size": 18.4, "mean_absolute_difference_in_changes_between_members_as_percent_of_their_mean_size": 19.5}, "ωB97M-V against r²SCAN+rVV10": {"on_each_member's_sign": {"agree": 2, "disagree": 0}, "on_each_pair's_order": {"agree": 1, "disagree": 0}, "mean_difference": -0.04, "mean_absolute_difference_as_percent_of_the_mean_size": 1.7, "mean_absolute_difference_in_changes_between_members_as_percent_of_their_mean_size": 43.9}, "RPBE against r²SCAN+rVV10": {"on_each_member's_sign": {"agree": 2, "disagree": 0}, "on_each_pair's_order": {"agree": 1, "disagree": 0}, "mean_difference": -3.21, "mean_absolute_difference_as_percent_of_the_mean_size": 60.4, "mean_absolute_difference_in_changes_between_members_as_percent_of_their_mean_size": 68.3}}}, {"quantity": "the energy of the whole removal from this site, in eV", "methods_and_checks": ["A model of a step in thermal atomic layer etching. Materials and reagents are varied systematically, so this pair needn't be a known or workable etch. Each value is the energy of its equation's right side less the left, so a large positive one is a very unfavourable step. What isn't in square brackets is a gas. Each gas is the one written molecule, though some would condense or form dimers, as those of Al and Ga do strongly. Plane-wave PAW DFT, with no zero-point terms. Learned potentials proposed the structures, r²SCAN+rVV10 converged them, and any other method is a single point on those. RPBE has no dispersion term, so can put a state that dispersion binds, as it does a large adsorbed molecule, far too high. This sort missed our check against the temperatures at which chlorosilanes and TiCl₄ begin to etch fluoride powders, which tests only an order. Over 17 cases, the energy of an atom's whole removal from one flat face in r²SCAN+rVV10 put 28 of 38 like pairs (74%) in the measured order, where the mark was 75% and chance gives 50%. Those cases rest on seven slabs, and no other ligand or sort of surface was tested. With two or more ligands on the atom, one search alone can miss a far lower form. "], "members": [{"member": "1", "note": "[surface] + HI → [vacancy] + AlF₂I + HF. It starts from a rebuilt surface, 0.21 eV below the prepared one in r²SCAN+rVV10, in which the Al atom has 4 F and 2 O as neighbours. An O and an F have also traded sites about 5 Å from that atom, which gives 0.05 eV of that gain. Around the vacancy, 1 of the surface's own O has changed site. That state's energy includes this, on which the methods can differ much. In r²SCAN+rVV10 the vacancy can heal by 0.8 eV. Its own record lists a doubt.", "r²SCAN+rVV10": 5.89, "HSE06-D3(BJ)": 5.45, "rev-vdW-DF2": 4.93, "RPBE": 3.07, "ωB97M-V": 5.73}, {"member": "2", "note": "[surface] + 2 HI → [vacancy] + AlFI₂ + 2 HF. It starts from a rebuilt surface, 0.21 eV below the prepared one in r²SCAN+rVV10, in which the Al atom has 4 F and 2 O as neighbours. An O and an F have also traded sites about 5 Å from that atom, which gives 0.05 eV of that gain. Around the vacancy, 1 of the surface's own O has changed site. That state's energy includes this, on which the methods can differ much. In r²SCAN+rVV10 the vacancy can heal by 0.8 eV. Its own record lists a doubt.", "r²SCAN+rVV10": 6.21, "HSE06-D3(BJ)": 5.64, "rev-vdW-DF2": 5.28, "RPBE": 3.35, "ωB97M-V": 6.06}, {"member": "3", "note": "[surface] + 3 HI → [vacancy] + AlI₃ + 3 HF. It starts from a rebuilt surface, 0.21 eV below the prepared one in r²SCAN+rVV10, in which the Al atom has 4 F and 2 O as neighbours. An O and an F have also traded sites about 5 Å from that atom, which gives 0.05 eV of that gain. Around the vacancy, 1 of the surface's own O has changed site. That state's energy includes this, on which the methods can differ much. In r²SCAN+rVV10 the vacancy can heal by 0.8 eV. Its own record lists a doubt.", "r²SCAN+rVV10": 6.52, "HSE06-D3(BJ)": 5.8, "rev-vdW-DF2": 5.6, "RPBE": 3.62, "ωB97M-V": 6.38}], "agreement": {"margin": 0.03, "all methods but RPBE": {"on_each_member's_sign": {"agree": 3, "disagree": 0}, "on_each_pair's_order": {"agree": 3, "disagree": 0}}, "all methods": {"on_each_member's_sign": {"agree": 3, "disagree": 0}, "on_each_pair's_order": {"agree": 3, "disagree": 0}}, "HSE06-D3(BJ) against r²SCAN+rVV10": {"on_each_member's_sign": {"agree": 3, "disagree": 0}, "on_each_pair's_order": {"agree": 3, "disagree": 0}, "mean_difference": -0.577, "mean_absolute_difference_as_percent_of_the_mean_size": 9.3, "mean_absolute_difference_in_changes_between_members_as_percent_of_their_mean_size": 44.4}, "rev-vdW-DF2 against r²SCAN+rVV10": {"on_each_member's_sign": {"agree": 3, "disagree": 0}, "on_each_pair's_order": {"agree": 3, "disagree": 0}, "mean_difference": -0.937, "mean_absolute_difference_as_percent_of_the_mean_size": 15.1, "mean_absolute_difference_in_changes_between_members_as_percent_of_their_mean_size": 6.3}, "ωB97M-V against r²SCAN+rVV10": {"on_each_member's_sign": {"agree": 3, "disagree": 0}, "on_each_pair's_order": {"agree": 3, "disagree": 0}, "mean_difference": -0.15, "mean_absolute_difference_as_percent_of_the_mean_size": 2.4, "mean_absolute_difference_in_changes_between_members_as_percent_of_their_mean_size": 3.2}, "RPBE against r²SCAN+rVV10": {"on_each_member's_sign": {"agree": 3, "disagree": 0}, "on_each_pair's_order": {"agree": 3, "disagree": 0}, "mean_difference": -2.86, "mean_absolute_difference_as_percent_of_the_mean_size": 46.1, "mean_absolute_difference_in_changes_between_members_as_percent_of_their_mean_size": 12.7}}}, {"quantity": "the energy to take up the last ligand from another reagent, in eV", "methods_and_checks": ["A model of a step in thermal atomic layer etching. Materials and reagents are varied systematically, so this pair needn't be a known or workable etch. Each value is the energy of its equation's right side less the left, so a large positive one is a very unfavourable step. What isn't in square brackets is a gas. Each gas is the one written molecule, though some would condense or form dimers, as those of Al and Ga do strongly. Plane-wave PAW DFT, with no zero-point terms. Learned potentials proposed the structures, r²SCAN+rVV10 converged them, and any other method is a single point on those. RPBE has no dispersion term, so can put a state that dispersion binds, as it does a large adsorbed molecule, far too high. This sort missed our check against the temperatures at which chlorosilanes and TiCl₄ begin to etch fluoride powders, which tests only an order. Over 17 cases, the energy of an atom's whole removal from one flat face in r²SCAN+rVV10 put 28 of 38 like pairs (74%) in the measured order, where the mark was 75% and chance gives 50%. Those cases rest on seven slabs, and no other ligand or sort of surface was tested. With two or more ligands on the atom, one search alone can miss a far lower form. "], "members": [{"member": "1", "note": "[surface] + SiI₄ → [Al with 1 I] + SiFI₃. It starts from a rebuilt surface, 0.21 eV below the prepared one in r²SCAN+rVV10, in which the Al atom has 4 F and 2 O as neighbours. An O and an F have also traded sites about 5 Å from that atom, which gives 0.05 eV of that gain. With 1 I, 1 of the surface's own O has changed site. That state's energy includes this, on which the methods can differ much. Its own record lists a doubt.", "r²SCAN+rVV10": -0.2, "HSE06-D3(BJ)": -0.27, "rev-vdW-DF2": -0.07, "RPBE": 0.13, "ωB97M-V": -0.23}, {"member": "2", "note": "[Al with 1 I] + SiI₄ → [Al with 2 I] + SiFI₃. It starts from a rebuilt surface, 0.21 eV below the prepared one in r²SCAN+rVV10, in which the Al atom has 4 F and 2 O as neighbours. An O and an F have also traded sites about 5 Å from that atom, which gives 0.05 eV of that gain. With 1 I, 1 of the surface's own O has changed site. That state's energy includes this, on which the methods can differ much. With 2 I, a ligand is mainly bonded to a neighbouring Al atom. By a learned potential, the surface with 2 I on its Al atom and 2 F fewer is metastable by about 0.4 eV. Its own record lists a doubt.", "r²SCAN+rVV10": 0.15, "HSE06-D3(BJ)": 0.03, "rev-vdW-DF2": 0.18, "RPBE": 0.49, "ωB97M-V": -0.02}, {"member": "3", "note": "No reliable value was found."}], "agreement": {"margin": 0.03, "all methods but RPBE": {"on_each_member's_sign": {"agree": 1, "disagree": 0, "too_close_to_tell": 1}, "on_each_pair's_order": {"agree": 1, "disagree": 0}}, "all methods": {"on_each_member's_sign": {"agree": 0, "disagree": 1, "too_close_to_tell": 1}, "on_each_pair's_order": {"agree": 1, "disagree": 0}}, "HSE06-D3(BJ) against r²SCAN+rVV10": {"on_each_member's_sign": {"agree": 1, "disagree": 0, "too_close_to_tell": 1}, "on_each_pair's_order": {"agree": 1, "disagree": 0}, "mean_difference": -0.095, "mean_absolute_difference_as_percent_of_the_mean_size": 54.3, "mean_absolute_difference_in_changes_between_members_as_percent_of_their_mean_size": 14.3}, "rev-vdW-DF2 against r²SCAN+rVV10": {"on_each_member's_sign": {"agree": 2, "disagree": 0}, "on_each_pair's_order": {"agree": 1, "disagree": 0}, "mean_difference": 0.08, "mean_absolute_difference_as_percent_of_the_mean_size": 45.7, "mean_absolute_difference_in_changes_between_members_as_percent_of_their_mean_size": 28.6}, "ωB97M-V against r²SCAN+rVV10": {"on_each_member's_sign": {"agree": 1, "disagree": 0, "too_close_to_tell": 1}, "on_each_pair's_order": {"agree": 1, "disagree": 0}, "mean_difference": -0.1, "mean_absolute_difference_as_percent_of_the_mean_size": 57.1, "mean_absolute_difference_in_changes_between_members_as_percent_of_their_mean_size": 40.0}, "RPBE against r²SCAN+rVV10": {"on_each_member's_sign": {"agree": 1, "disagree": 1}, "on_each_pair's_order": {"agree": 1, "disagree": 0}, "mean_difference": 0.335, "mean_absolute_difference_as_percent_of_the_mean_size": 191.4, "mean_absolute_difference_in_changes_between_members_as_percent_of_their_mean_size": 2.9}}}, {"quantity": "the energy of the whole removal from this site by that reagent, in eV", "methods_and_checks": ["A model of a step in thermal atomic layer etching. Materials and reagents are varied systematically, so this pair needn't be a known or workable etch. Each value is the energy of its equation's right side less the left, so a large positive one is a very unfavourable step. What isn't in square brackets is a gas. Each gas is the one written molecule, though some would condense or form dimers, as those of Al and Ga do strongly. Plane-wave PAW DFT, with no zero-point terms. Learned potentials proposed the structures, r²SCAN+rVV10 converged them, and any other method is a single point on those. RPBE has no dispersion term, so can put a state that dispersion binds, as it does a large adsorbed molecule, far too high. This sort missed our check against the temperatures at which chlorosilanes and TiCl₄ begin to etch fluoride powders, which tests only an order. Over 17 cases, the energy of an atom's whole removal from one flat face in r²SCAN+rVV10 put 28 of 38 like pairs (74%) in the measured order, where the mark was 75% and chance gives 50%. Those cases rest on seven slabs, and no other ligand or sort of surface was tested. With two or more ligands on the atom, one search alone can miss a far lower form. "], "members": [{"member": "1", "note": "[surface] + SiI₄ → [vacancy] + AlF₂I + SiFI₃. It starts from a rebuilt surface, 0.21 eV below the prepared one in r²SCAN+rVV10, in which the Al atom has 4 F and 2 O as neighbours. An O and an F have also traded sites about 5 Å from that atom, which gives 0.05 eV of that gain. Around the vacancy, 1 of the surface's own O has changed site. That state's energy includes this, on which the methods can differ much. In r²SCAN+rVV10 the vacancy can heal by 0.8 eV. Its own record lists a doubt.", "r²SCAN+rVV10": 5.32, "HSE06-D3(BJ)": 5.08, "rev-vdW-DF2": 4.43, "RPBE": 2.58, "ωB97M-V": 5.16}, {"member": "2", "note": "[surface] + 2 SiI₄ → [vacancy] + AlFI₂ + 2 SiFI₃. It starts from a rebuilt surface, 0.21 eV below the prepared one in r²SCAN+rVV10, in which the Al atom has 4 F and 2 O as neighbours. An O and an F have also traded sites about 5 Å from that atom, which gives 0.05 eV of that gain. Around the vacancy, 1 of the surface's own O has changed site. That state's energy includes this, on which the methods can differ much. In r²SCAN+rVV10 the vacancy can heal by 0.8 eV. Its own record lists a doubt.", "r²SCAN+rVV10": 5.07, "HSE06-D3(BJ)": 4.9, "rev-vdW-DF2": 4.27, "RPBE": 2.38, "ωB97M-V": 4.91}, {"member": "3", "note": "[surface] + 3 SiI₄ → [vacancy] + AlI₃ + 3 SiFI₃. It starts from a rebuilt surface, 0.21 eV below the prepared one in r²SCAN+rVV10, in which the Al atom has 4 F and 2 O as neighbours. An O and an F have also traded sites about 5 Å from that atom, which gives 0.05 eV of that gain. Around the vacancy, 1 of the surface's own O has changed site. That state's energy includes this, on which the methods can differ much. In r²SCAN+rVV10 the vacancy can heal by 0.8 eV. Its own record lists a doubt.", "r²SCAN+rVV10": 4.81, "HSE06-D3(BJ)": 4.68, "rev-vdW-DF2": 4.1, "RPBE": 2.17, "ωB97M-V": 4.65}], "agreement": {"margin": 0.03, "all methods but RPBE": {"on_each_member's_sign": {"agree": 3, "disagree": 0}, "on_each_pair's_order": {"agree": 3, "disagree": 0}}, "all methods": {"on_each_member's_sign": {"agree": 3, "disagree": 0}, "on_each_pair's_order": {"agree": 3, "disagree": 0}}, "HSE06-D3(BJ) against r²SCAN+rVV10": {"on_each_member's_sign": {"agree": 3, "disagree": 0}, "on_each_pair's_order": {"agree": 3, "disagree": 0}, "mean_difference": -0.18, "mean_absolute_difference_as_percent_of_the_mean_size": 3.6, "mean_absolute_difference_in_changes_between_members_as_percent_of_their_mean_size": 21.6}, "rev-vdW-DF2 against r²SCAN+rVV10": {"on_each_member's_sign": {"agree": 3, "disagree": 0}, "on_each_pair's_order": {"agree": 3, "disagree": 0}, "mean_difference": -0.8, "mean_absolute_difference_as_percent_of_the_mean_size": 15.8, "mean_absolute_difference_in_changes_between_members_as_percent_of_their_mean_size": 35.3}, "ωB97M-V against r²SCAN+rVV10": {"on_each_member's_sign": {"agree": 3, "disagree": 0}, "on_each_pair's_order": {"agree": 3, "disagree": 0}, "mean_difference": -0.16, "mean_absolute_difference_as_percent_of_the_mean_size": 3.2, "mean_absolute_difference_in_changes_between_members_as_percent_of_their_mean_size": 0.0}, "RPBE against r²SCAN+rVV10": {"on_each_member's_sign": {"agree": 3, "disagree": 0}, "on_each_pair's_order": {"agree": 3, "disagree": 0}, "mean_difference": -2.69, "mean_absolute_difference_as_percent_of_the_mean_size": 53.1, "mean_absolute_difference_in_changes_between_members_as_percent_of_their_mean_size": 19.6}}}]}